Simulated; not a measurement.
{"formula": "BaH2TeO2F4", "space_group": "Pmn2_1", "property": "Bader charges", "method": {"name": "r²SCAN, with Bader's analysis of the density", "program": "our DFT code", "known_error": "In our tests on over 100 crystals, our DFT code's and VASP's mean charges of an element differed by 0.01 e in the median, and by about 0.3 e at most, in perchlorates, where our DFT code's match a calculation with all the electrons."}, "notes": ["Sites are numbered by element in the order of the structure's list, and are given only where an element's atoms differ by 0.05 e or more.", "A Bader charge is not an oxidation state: in a salt it's usually smaller, and in an alloy it also counts how the atoms share the space.", "Our own script averages the atoms' charges, and gives any maximum of the density on a bond between two like atoms of a non-metal or metalloid to those atoms.", "The values leave out spin–orbit coupling.", "The remaining notes are on the crystal's structure and ground state.", "The gap in r²SCAN is typically 20 to 30% too narrow, by our tests.", "With spin–orbit coupling a gap in r²SCAN is usually too narrow, so it needn't be nearer the real one than the gap without."], "caution": "The crystal's structure or ground state is in some doubt; see the notes after the results.", "structure": {"cell": {"a": 8.236, "b": 7.057, "c": 4.697}, "sites": [["Ba", "2a", 0, -0.1439, 0], ["H", "4b", 0.2075, 0.4564, -0.0607], ["Te", "2a", 0, 0.3604, 0.3103], ["O", "4b", 0.1695, 0.5139, 0.1167], ["F", "2a", 0, 0.2376, -0.0657], ["F", "2a", 0, 0.6922, 0.5092], ["F", "4b", 0.1699, 0.1314, 0.3455]], "relaxed_in": "r²SCAN", "starting_structure": "a calculated one from the Open Quantum Materials Database"}, "values": {"mean_charges_e": {"Ba": 1.75, "H": 0.63, "Te": 2.63, "O": -1.25, "F": -0.78}, "charges_of_unlike_sites_e": {"F1": -0.75, "F2": -0.82, "F3": -0.78}, "mean_basin_volumes_Å3": {"Ba": 25.0, "H": 1.8, "Te": 14.5, "O": 14.3, "F": 16.0}}, "ground_state": {"method": "r²SCAN", "program": "our DFT code", "energy_above_hull_meV_per_atom": 38, "magnetic_order": "none"}, "notes_on_the_results": {"notes": ["The remaining notes are on the crystal's structure and ground state.", "The crystal's relaxation moved far from the starting structure."]}, "run_times": {"this_property": ["Our DFT code, r²SCAN single point with Bader charges (20 atoms, 144 k-points): 1.9 min on 4 vCPUs (AMD EPYC)."]}}